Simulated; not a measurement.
{"formula": "Rb2Y2NpS6", "space_group": "C2/m", "property": "effective masses", "method": {"name": "r²SCAN+rVV10 without spin–orbit coupling or phonons, as the bare bands' conductivity masses, averaged over each edge's carriers at 300 K", "program": "The DFT code and BoltzTraP2 26.3.1"}, "notes": ["A carrier's mass is the harmonic mean over directions.", "The distance to the next band is the least at one k-point, among the states within 0.1 eV of the edge.", "The moments are held in their order, which a real crystal may have lost at 300 K. Another order, even of nearly the same energy, can halve or double a heavy mass.", "Values are capped at 50 mₑ. A heavier mass is only rough, and the interpolation's noise can make it far too light.", "In reality an actinide's 5f bands are much changed by spin–orbit coupling and by correlation, which are left out, so the figures for any edge that is made of them are only a rough guide.", "The remaining notes are on the crystal's structure and ground state.", "A partly filled 5f shell has several states in r²SCAN, and a calculation can end in one that is up to 0.1 eV per atom above the lowest, with another gap and another ranking of the magnetic orders.", "The ground state's moments on neptunium are the spins alone, without the orbital moments that spin–orbit coupling brings. The real moments on neptunium, and their order, may be quite different, or they may vanish.", "r²SCAN puts the filled 5f levels of neptunium too high and the empty ones too low, so the real gap may be much wider than r²SCAN's.", "With spin–orbit coupling a gap in r²SCAN+rVV10 is usually too narrow, so it needn't be nearer the real one than the gap without.", "r²SCAN+rVV10 can choose the wrong magnetic order, or give one to a crystal that really has none."], "caution": "Some of these results are doubtful; see the notes after them.", "values": {"electron_mass_mₑ": 4.5, "electron_masses_by_direction_mₑ": {"along b": 2.1, "along a": 5.6, "normal to the ab plane": "over 50"}, "electron_density_of_states_mass_mₑ": 5.7, "effective_density_of_conduction_states_at_300_K_per_cm3": 3.4e+20, "distance_to_the_next_conduction_band_of_its_spin_eV": 0.0, "hole_mass_mₑ": 9.3, "hole_masses_by_direction_mₑ": {"along a": 3.5, "along b": 38, "normal to the ab plane": "over 50"}, "hole_density_of_states_mass_mₑ": 9.6, "effective_density_of_valence_states_at_300_K_per_cm3": 7.4e+20, "distance_to_the_next_valence_band_of_its_spin_eV": 0.0}, "structure": {"cell": {"a": 6.939, "b": 12.005, "c": 8.094, "beta": 106.87}, "sites": [["Rb", "4g", 0, 0.1689, 0], ["Y", "4h", 0, 0.3338, 0.5], ["Np", "2c", 0, 0, 0.5], ["S", "4i", 0.2634, 0, 0.3111], ["S", "8j", 0.2276, 0.1648, 0.6889]], "relaxed_in": "r²SCAN+rVV10", "starting_structure": "a calculated one from the Alexandria database"}, "ground_state": {"method": "r²SCAN+rVV10", "program": "dft", "energy_above_hull_meV_per_atom": 3, "magnetic_order": "antiferromagnetic"}, "notes_on_the_results": {"notes": ["Electrons: 2.09 mₑ along b, 5.62 along a and 170 normal to the ab plane, with a harmonic mean of 4.53. Their density-of-states mass, with all bands and valleys, is 5.69 mₑ. At the edge's own wavevector, the next band of its spin lies 0.07 eV higher. Among the states within 0.1 eV of the edge, that vertical distance falls to zero.", "Holes: 3.47 mₑ along a, 37.6 along b and 150 normal to the ab plane, with a harmonic mean of 9.35. Their density-of-states mass, with all bands and valleys, is 9.55 mₑ. At the edge's own wavevector, the next band of its spin lies 0.05 eV lower. Among the states within 0.1 eV of the edge, that vertical distance falls to zero.", "The gap of these bands, 1.52 eV, is well under HSE06's, 3.04, so their edges may be other states than the real ones, or have other shapes.", "The magnetic cell is twice as large as the crystal's primitive cell. That folds the bands, so the next band can be the same one, brought from another wavevector.", "A check of the slopes at some points suggests that the interpolation makes the holes about 8% too heavy."], "on_the_method": {"known_error": "We have no test on magnets or on bands as narrow as its electrons' and holes', whose masses depend strongly on the functional, and whose real carriers often hop as small polarons."}}, "run_times": {"this_property": ["r²SCAN+rVV10 single point with band energies, 5 runs (22 atoms, 60 k-points, spin-polarised): from 97 s (bands at 32 k-points) to 8.2 min (bands at 320 k-points) on 16 vCPUs, summing to 22 min.", "BoltzTraP2, band interpolation and Boltzmann transport (22 atoms, 14 bands, 342 irreducible k-points): 5 s on 4 vCPUs (AMD EPYC).", "Together these used 5.8 vCPU-hours."]}}